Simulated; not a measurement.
{"formula": "BaSF6", "space_group": "C2", "property": "second-order optical susceptibility", "method": {"name": "r²SCAN perturbation theory to third order, for the electrons at low frequency with the ions held", "program": "The DFT code, with our own scripts for the figures over directions", "known_error": "In our tests on 17 crystals with gaps over 1.5 eV in r²SCAN, a main entry was typically 15% from the one measured with infrared light and at worst 3 times it, in NaNO₂, and small entries were far rougher."}, "notes": ["The response has local fields but no excitons, and keeps r²SCAN's own gap, which is about 4.9 eV on its k-mesh, though a mesh can miss the band edges.", "d is half of χ⁽²⁾, in Voigt's notation with x along a, y along b and z normal to both. Symmetry, and Kleinman's at low frequency, gives the entries that aren't listed, and all change sign in the inverted crystal.", "A powder's d is Kurtz and Perry's root mean square over orientations, which ignores phase matching. The largest d is a size, without its sign.", "Miller's ratio is the powder's d over the cube of the mean linear susceptibility.", "The remaining notes are on the crystal's structure and ground state.", "The gap of a halide in r²SCAN is typically 25 to 35% too narrow, by our tests."], "caution": "Some of these results are doubtful; see the notes after them.", "structure": {"cell": {"a": 6.283, "b": 7.353, "c": 5.308, "beta": 100.02}, "sites": [["Ba", "2a", 0, 0, 0], ["S", "2b", 0, 0.5464, 0.5], ["F", "4c", 0.0593, 0.395, 0.7152], ["F", "4c", 0.1763, 0.7127, 0.8575], ["F", "4c", 0.2327, 0.0294, 0.5523]], "relaxed_in": "r²SCAN", "starting_structure": "a calculated one from the Alexandria database"}, "values": {"powder_d_pm_per_V": 2.29, "largest_d_with_pump_and_harmonic_polarised_alike_pm_per_V": 4.05, "light_polarised_for_that_d": "at θ = 47° from z and φ = 50° from x", "d_pm_per_V": {"d23": 2.36, "d14": 1.84, "d16": 0.98, "d22": -0.79}, "refractive_indices_for_light_polarised": {"along b": 1.511, "at θ = 43° from z and φ = 180° from x": 1.535, "at θ = 47° from z and φ = 0° from x": 1.623}, "miller_ratio_pm_per_V": 0.79}, "ground_state": {"method": "r²SCAN", "program": "dft", "energy_above_hull_meV_per_atom": 119, "magnetic_order": "none"}, "notes_on_the_results": {"notes": ["A polar vibration, at 26 cm⁻¹, is too near zero to tell whether the crystal would distort.", "The remaining notes are on the crystal's structure and ground state.", "In a separate calculation of its elastic constants at 0 K, a strain lowered the structure's energy, so it came out mechanically unstable. These values are for it undistorted.", "The crystal's relaxation moved far from the starting structure."]}, "run_times": {"this_property": ["r²SCAN DFPT Raman tensors and χ⁽²⁾ with their ground state (8 atoms, 48 k-points, 4×4×4 k-mesh for the density and further k-points of its own for the field's response): 25 s on 16 vCPUs (Intel Xeon)."]}}